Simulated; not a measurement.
{"formula": "Zr4Cr4Si7", "space_group": "I4/mmm", "property": "surface energy and work function", "of": {"face": "(1 1 0)", "termination": "0.5 Si (out of 3 Si), with half a plane of Cr at 0.84 Å, 2.5 Si (out of 3 Si) at 1.68 Å and 2 Si at 2.84 Å beneath it as cut"}, "method": {"name": "r²SCAN on a slab", "program": "dft", "known_error": "In our r²SCAN tests on four faces of Fe and Ni, work functions were 0.25 to 1.0 eV too low, and Fe's mean surface energy matched measurement; other magnets' are untested."}, "notes": ["The slab was started in the crystal's magnetic order, and no other was tried at the face.", "The surface stress is rough: in our test on one face of a metal, it went from 0.8 to 1.9 N/m with the mesh and the thickness.", "The moments are sizes, for each element's outermost atoms, however deep those lie. Each is within a sphere whose radius is about 0.4 of its atom's shortest bond, so a change in that bond at the face changes the value by that alone.", "The cut isn't flat, but goes round some atoms.", "The cut breaks 16.5 Cr–Si (2.49 to 2.51 Å), 16.5 Zr–Cr (3.16 Å), 10.3 Zr–Si (2.76 to 2.99 Å) and 4.1 Si–Si (2.37 Å) bonds per nm², for the two new faces together.", "The slab is bare and stoichiometric. A learned potential (PET-OMat) chose its cut and starting positions, from which r²SCAN relaxed it. A reconstruction may have been missed, and no other thickness was tried.", "The remaining notes are on the crystal's structure and ground state.", "r²SCAN puts the magnetic metals Cr, Fe and Co too low in energy beside many of their compounds, so one that has been made can seem unstable, most of all where that element is among its competing phases.", "r²SCAN can give a metal moments that are too large, or that the real one lacks, and can choose the wrong order."], "caution": "Some of these results are doubtful; see the notes after them.", "values": {"surface_energy_J_per_m2": 1.89, "work_function_eV": 4.64, "tensile_surface_stress_averaged_over_directions_N_per_m": 0.9, "outer_atoms_move_out_from_slab_middle_A": {"Si": -0.11}, "moment_within_spheres_of_topmost_atoms_μB": {"Cr": 2.87}, "their_moment_within_spheres_in_the_crystal_μB": {"Cr": 2.01}}, "structure": {"cell": {"a": 13.378, "c": 5.129}, "sites": [["Zr", "8h", 0.3636, 0.3636, 0], ["Zr", "8i", 0.1944, 0, 0], ["Cr", "16k", 0.1479, 0.6479, 0.25], ["Si", "4e", 0, 0, 0.2494], ["Si", "8h", 0.2056, 0.2056, 0], ["Si", "8i", 0.4113, 0, 0], ["Si", "8j", 0.2115, 0.5, 0]], "relaxed_in": "r²SCAN", "starting_structure": "a calculated one from the Materials Cloud three-dimensional crystals database, as copied in the data set Massive Atomic Diversity", "slab": {"atoms": 120, "thickness_A": 18.9, "surface_cell": {"a": 5.13, "b": 18.92, "gamma": 90.0}}}, "ground_state": {"method": "r²SCAN", "program": "dft", "energy_above_hull_meV_per_atom": 26, "magnetic_order": "antiferromagnetic"}, "notes_on_the_results": {"notes": ["Relaxing moves Si atoms by up to 1.3 Å, so the values are of a face that has rearranged, and may no longer end as it was cut."]}, "run_times": {"this_property": ["The learned potential PET-OMat, first guess at the structure, which DFT may not use (60 atoms): 9 s on 4 vCPUs (Intel Xeon).", "The learned potential PET-OMat, screening and relaxations of candidate slabs, 6 runs: from 8 s (at most 96 atoms) to 2.1 min (at most 159 atoms, 2 faces) on 16 vCPUs (AMD EPYC), summing to 7.1 min.", "r²SCAN relaxation in a fixed cell, 2 runs (spin-polarised, cell with vacuum): 3.9 min (60 atoms, 24 k-points, 6 steps) and 7.4 min (120 atoms, 16 k-points, 5 steps) on 16 vCPUs (AMD EPYC).", "r²SCAN relaxation in a fixed cell, 2 runs (120 atoms, 16 k-points, spin-polarised, cell with vacuum): 14 min (8 steps) and 26 min (12 steps) on 32 vCPUs (AMD EPYC).", "r²SCAN single point, 6 runs (spin-polarised): from 2.6 min (60 atoms, 275 k-points) to 13 min (120 atoms, 22 k-points, cell with vacuum) on 16 vCPUs, summing to 34 min.", "r²SCAN single point (120 atoms, 22 k-points, spin-polarised, cell with vacuum): 8.8 min on 32 vCPUs (AMD EPYC).", "Together these used 40 vCPU-hours.", "These runs were for 4 cuts of its faces together."]}}